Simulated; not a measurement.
{"formula": "Pt5ZnGe", "space_group": "P4/mmm", "property": "optical response and colour of a metal", "method": {"name": "r²SCAN", "program": "dft", "known_error": "In our tests on 21 metals, its reflectance near 633 nm missed the measured one by 4 percentage points in the median, but by 19 to 28 in copper, TiN and AuAl₂, and in an earlier test by 38 in VN."}, "notes": ["The spectrum is that of independent particles, without local fields or spin–orbit coupling. The free electrons' damping isn't calculated, but taken as 0.1 eV. The transitions between bands are smeared by 0.1 eV, and their lifetimes, which would smooth peaks and dips, are left out.", "A reflectance is a flat surface's at normal incidence, and the colour is that of its mirror reflection in daylight. They and ε are means over polarisations. The film is free-standing and has that mean ε, and the sunlight is AM1.5G. The sphere is far smaller than the wavelength, and a value for a range is a mean over photon energy. The dip is the lowest clear local minimum from 390 to 750 nm, and its place is only rough.", "The lowest plasmon is taken as the first energy at which ε₁ rises through zero with an ε₂ under 2, or under 5 if that zero is sharp. The strongest peak of energy loss can lie far higher. Over 8 eV ε₁ often grazes zero, so the plasmon can be many eV wide, and another zero could have counted. Its energy hasn't been tested against measurement."], "values": {"unscreened_plasma_energy_of_free_electrons_eV": 5.32, "least_unscreened_plasma_energy_over_polarisations_eV": 4.93, "polarisation_of_plasmon_and_onset": "across c", "lowest_plasmon_eV": 21.63, "interband_onset_eV": null, "reflectance_percent": {"450 nm": 65, "550 nm": 62, "633 nm": 58, "650 nm": 59}, "permittivity_at_633_nm": {"ε1": -3.4, "ε2": 24}, "dip_in_reflectance": {"wavelength_nm": 620, "reflectance_percent": 58}, "interband_ε2": {"0.5 eV": 57, "0.75 eV": 38, "1 eV": 25, "1.25 eV": 36, "1.5 eV": 41, "2 eV": 24, "3 eV": 13, "5 eV": 6.1}, "plasmonic_quality_−ε1/ε2_at_633_nm": 0.14, "colour_CIELAB": {"L*": 83, "a*": -2, "b*": -3, "C*": 3}, "sunlight_absorbed_by_an_opaque_piece_percent": 34, "daylight_through_a_10_nm_film_percent": 16, "width_of_hyperbolic_range_eV": 0.0, "absorption_of_a_small_sphere_in_water_um2_per_um3": {"400 to 700 nm": 12, "700 to 1350 nm": 4.1}, "mean_interband_ε2_from_800_to_2500_nm": 38}, "structure": {"cell": {"a": 3.906, "c": 7.167}, "sites": [["Pt", "1a", 0, 0, 0], ["Pt", "4i", 0, 0.5, 0.2765], ["Zn", "1c", 0.5, 0.5, 0], ["Ge", "1b", 0, 0, 0.5]], "relaxed_in": "r²SCAN", "starting_structure": "a calculated one from the Open Quantum Materials Database"}, "ground_state": {"method": "r²SCAN", "program": "dft", "energy_above_hull_meV_per_atom": 16, "magnetic_order": "none"}, "notes_on_the_results": {"notes": ["The free electrons' plasma energy is 5.32 eV (5.5 across c and 4.9 along c). The plasmon is given for light polarised across c, where the crystal conducts best. That polarisation's ε₁ first rises through zero at 1.22 eV, but with an ε₂ of 33 that is too damped to count as a plasmon. The lowest zero that is sharp, or has little loss, is the plasmon at 21.63 eV.", "Up to 8 eV, the mean ε₂ of the transitions between bands has a local peak of 46 at 1.4 eV. For light polarised across c, the ε₂ of the transitions between bands is already over 1 at 0.3 eV, the lowest energy that is looked at, so no onset is given. A clear window, in which it stays under 1 just above the plasmon, is looked for only where the plasmon lies under 5 eV.", "At 633 nm, by axis, ε is 0.72 + 20i across c and −12 + 31i along c. Depending on the polarisation, it reflects 53% across c and 68% along c, a contrast of 14 points by the unrounded values.", "The absorption of a small sphere of it in water has no strong, clear peak between 0.5 and 5 eV, but rises to 74 μm² per μm³ by 5 eV. The sphere's plasmon needs ε₁ near −3.5 and a small ε₂.", "From 5.59 eV to 6.04 eV, ε₁ is negative for one polarisation and positive for another, and that is the widest of several such stretches. But to count as hyperbolic it has to be larger in size than ε₂ in both, and no such range is 0.05 eV wide. Within that stretch it comes nearest at 5.72 eV, where ε is −0.53 + 5.6i across c and 0.47 + 4.7i along c."]}, "run_times": {"this_property": ["r²SCAN single point with independent-particle optics (7 atoms, 512 k-points, 59 empty bands): 17 min on 4 vCPUs (AMD EPYC)."]}}